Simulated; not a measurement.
{"series": "Permittivity and gap: rutile TiO₂ with n times 2 Y for Ti and 1 O vacancy, in the lowest arrangement found, stress-free", "what_changes": "the share", "about": "These values are gathered from the members' own records, and the series may have further members that aren't given here. A pair of members is compared in the methods that have both. The methods disagree on it if two put it in opposite orders, each by more than any stated margin, and it's otherwise too close to tell if one is within that margin. Signs are counted likewise. A percentage is null where the mean size is within the margin. Agreement between methods doesn't show that they're right.", "quantities": [{"quantity": "1000 over the mean static permittivity", "methods_and_checks": [{"for": ["n = 0"], "about": "DFT in VASP at 0 K, in small ordered cells, from structures that the learned potential PET-MAD proposed. Each functional has its own relaxations. A ferroelectric cell's permittivity is that of one frozen domain. So a dopant or strain that makes it more polar can lower it here, and yet raise it at room temperature, by bringing the Curie point nearer. No such permittivity has a check against measurements. Of the checks against measurements that bear on such cells, r²SCAN+rVV10 passed 1 and missed 2, as the members' records say. Undoped rutile TiO₂ is much too soft here. Its permittivity in r²SCAN+rVV10 is about 270 along a and 440 along c, against a measured 90 and 167 at room temperature, and 115 and 251 at 4 K (Samara and Peercy). So it probably turns polar too readily with strain or dopants. In PBEsol even the stress-free crystal distorts, by its vibration at (½, ½, ¼), which the real one doesn't."}, {"for": ["n = 1 in 24 formula units, Ti₂₂Y₂O₄₇", "n = 1 in 16 formula units, Ti₁₄Y₂O₃₁", "n = 1 in 12 formula units, Ti₁₀Y₂O₂₃", "n = 1 in 8 formula units, Ti₆Y₂O₁₅", "n = 2 in 8 formula units, Ti₄Y₄O₁₄"], "about": "DFT in VASP at 0 K, in small ordered cells, from structures that the learned potential PET-MAD proposed. Each functional has its own relaxations. A ferroelectric cell's permittivity is that of one frozen domain. So a dopant or strain that makes it more polar can lower it here, and yet raise it at room temperature, by bringing the Curie point nearer. No such permittivity has a check against measurements. Of the checks against measurements that bear on such cells, r²SCAN+rVV10 passed 1 and missed 3, as the members' records say. It missed the check of changes with doping and alloying. A doped cell is one arrangement in one shape of cell, either of which can decide the sign of a change. Undoped rutile TiO₂ is much too soft here. Its permittivity in r²SCAN+rVV10 is about 270 along a and 440 along c, against a measured 90 and 167 at room temperature, and 115 and 251 at 4 K (Samara and Peercy). So it probably turns polar too readily with strain or dopants. In PBEsol even the stress-free crystal distorts, by its vibration at (½, ½, ¼), which the real one doesn't."}], "members": [{"member": "n = 0", "note": "Its own record lists a doubt.", "r²SCAN+rVV10": 3.1, "PBEsol": 2.1, "LDA": 4.1}, {"member": "n = 1 in 24 formula units, Ti₂₂Y₂O₄₇", "note": "As the cell repeats, its added Y atoms form endless rows of sites under 4.7 Å apart. By formal charges, its ions' shifts give a polarisation in µC/cm² of 6.7 in r²SCAN+rVV10, 7.6 in PBEsol and 6.4 in the LDA. Its own record lists a doubt.", "r²SCAN+rVV10": 6.6, "LDA": 6.2}, {"member": "n = 1 in 16 formula units, Ti₁₄Y₂O₃₁", "note": "As the cell repeats, its added Y atoms form endless rows of sites under 4.7 Å apart. By formal charges, its ions' shifts give a polarisation in µC/cm² of 11.9 in r²SCAN+rVV10, 13.3 in PBEsol and 10.4 in the LDA. Its own record lists a doubt.", "r²SCAN+rVV10": 11.8, "PBEsol": 11.6, "LDA": 10.6}, {"member": "n = 1 in 12 formula units, Ti₁₀Y₂O₂₃", "note": "As the cell repeats, its added Y atoms form endless sheets of sites under 4.7 Å apart. By formal charges, its ions' shifts give a polarisation in µC/cm² of 8.9 in r²SCAN+rVV10, 9.1 in PBEsol and 9.7 in the LDA. In PBEsol a direction is too flat to resolve, so the value may be as low as 0. The rutile cell ends in another form in PBEsol than in the LDA, so their values are for different structures, in which some distances differ by about 0.7 Å or more, even at one volume. Its own record lists a doubt.", "r²SCAN+rVV10": 21.9, "PBEsol": 10.5, "LDA": 17.9}, {"member": "n = 1 in 8 formula units, Ti₆Y₂O₁₅", "note": "As the cell repeats, its added Y atoms form endless sheets of sites under 4.7 Å apart. By formal charges, its ions' shifts give a polarisation in µC/cm² of 10.5 in r²SCAN+rVV10, 10.3 in PBEsol and 9.7 in the LDA.", "r²SCAN+rVV10": 29.1, "PBEsol": 28.3, "LDA": 30.8}, {"member": "n = 2 in 8 formula units, Ti₄Y₄O₁₄", "note": "As the cell repeats, its added Y atoms form an endless network of sites under 4.7 Å apart. By formal charges, its ions' shifts give a polarisation in µC/cm² of 29.9 in PBEsol. Its own record lists a doubt.", "PBEsol": 57.9}]}, {"quantity": "the permittivity between fields of ±1 MV/cm along the most polarisable axis", "methods_and_checks": [{"for": ["n = 0"], "about": "DFT in VASP at 0 K, in small ordered cells, from structures that the learned potential PET-MAD proposed. Each functional has its own relaxations. Of the checks against measurements that bear on such cells, r²SCAN+rVV10 passed none and missed 1, as the members' records say."}, {"for": ["n = 1 in 24 formula units, Ti₂₂Y₂O₄₇", "n = 1 in 16 formula units, Ti₁₄Y₂O₃₁", "n = 1 in 12 formula units, Ti₁₀Y₂O₂₃", "n = 1 in 8 formula units, Ti₆Y₂O₁₅", "n = 2 in 8 formula units, Ti₄Y₄O₁₄"], "about": "DFT in VASP at 0 K, in small ordered cells, from structures that the learned potential PET-MAD proposed. Each functional has its own relaxations. Of the checks against measurements that bear on such cells, r²SCAN+rVV10 passed none and missed 1, as the members' records say. A doped cell is one arrangement in one shape of cell, either of which can decide the sign of a change."}], "members": [{"member": "n = 0", "note": "Its own record lists a doubt.", "r²SCAN+rVV10": 304.0, "PBEsol": 415.0, "LDA": 272.0}, {"member": "n = 1 in 24 formula units, Ti₂₂Y₂O₄₇", "note": "As the cell repeats, its added Y atoms form endless rows of sites under 4.7 Å apart. The field switches it in PBEsol. Its own record lists a doubt.", "r²SCAN+rVV10": 213.0, "PBEsol": 232.0, "LDA": 209.0}, {"member": "n = 1 in 16 formula units, Ti₁₄Y₂O₃₁", "note": "As the cell repeats, its added Y atoms form endless rows of sites under 4.7 Å apart. The field switches it in the LDA. Its own record lists a doubt.", "r²SCAN+rVV10": 195.0, "PBEsol": 206.0, "LDA": 192.0}, {"member": "n = 1 in 12 formula units, Ti₁₀Y₂O₂₃", "note": "As the cell repeats, its added Y atoms form endless sheets of sites under 4.7 Å apart. The field switches it in r²SCAN+rVV10. The rutile cell ends in another form in PBEsol than in the LDA, so their values are for different structures, in which some distances differ by about 0.7 Å or more, even at one volume. Its own record lists a doubt.", "r²SCAN+rVV10": 74.0, "PBEsol": 63.1, "LDA": 130.0}, {"member": "n = 1 in 8 formula units, Ti₆Y₂O₁₅", "note": "As the cell repeats, its added Y atoms form endless sheets of sites under 4.7 Å apart.", "r²SCAN+rVV10": 44.4, "PBEsol": 45.4, "LDA": 39.5}, {"member": "n = 2 in 8 formula units, Ti₄Y₄O₁₄", "note": "As the cell repeats, its added Y atoms form an endless network of sites under 4.7 Å apart. Its own record lists a doubt.", "PBEsol": 19.8}], "agreement": {"margin": 8.2, "all methods": {"on_each_member's_sign": {"agree": 5, "disagree": 0}, "on_each_pair's_order": {"agree": 10, "disagree": 0}}, "r²SCAN+rVV10 against PBEsol": {"on_each_member's_sign": {"agree": 5, "disagree": 0}, "on_each_pair's_order": {"agree": 10, "disagree": 0}, "mean_difference": -26.2, "mean_absolute_difference_as_percent_of_the_mean_size": 15.9, "mean_absolute_difference_in_changes_between_members_as_percent_of_their_mean_size": 28.8}, "LDA against PBEsol": {"on_each_member's_sign": {"agree": 5, "disagree": 0}, "on_each_pair's_order": {"agree": 10, "disagree": 0}, "mean_difference": -23.8, "mean_absolute_difference_as_percent_of_the_mean_size": 26.3, "mean_absolute_difference_in_changes_between_members_as_percent_of_their_mean_size": 48.1}}}, {"quantity": "the gap, in eV", "methods_and_checks": [{"for": ["n = 0"], "about": "DFT in VASP at 0 K, in small ordered cells, from structures that the learned potential PET-MAD proposed. Each functional has its own relaxations, but for the hybrids and any G₀W₀, which are on the r²SCAN+rVV10 structures. Of the checks against measurements that bear on such cells, HSE06 passed 1 and missed none, as the members' records say."}, {"for": ["n = 1 in 24 formula units, Ti₂₂Y₂O₄₇", "n = 1 in 16 formula units, Ti₁₄Y₂O₃₁", "n = 1 in 12 formula units, Ti₁₀Y₂O₂₃", "n = 1 in 8 formula units, Ti₆Y₂O₁₅", "n = 2 in 8 formula units, Ti₄Y₄O₁₄"], "about": "DFT in VASP at 0 K, in small ordered cells, from structures that the learned potential PET-MAD proposed. Each functional has its own relaxations, but for the hybrids and any G₀W₀, which are on the r²SCAN+rVV10 structures. Of the checks against measurements that bear on such cells, HSE06 passed 1 and missed none, as the members' records say. A doped cell is one arrangement in one shape of cell, either of which can decide the sign of a change."}], "members": [{"member": "n = 0", "note": "Its own record lists a doubt.", "r²SCAN+rVV10": 2.21, "PBEsol": 1.87, "LDA": 1.84, "HSE06": 3.4, "dielectric-dependent hybrid": 3.0, "G₀W₀": 3.56}, {"member": "n = 1 in 24 formula units, Ti₂₂Y₂O₄₇", "note": "As the cell repeats, its added Y atoms form endless rows of sites under 4.7 Å apart. Its own record lists a doubt.", "r²SCAN+rVV10": 2.51, "PBEsol": 2.17, "LDA": 2.11, "HSE06": 3.72, "dielectric-dependent hybrid": 3.49}, {"member": "n = 1 in 16 formula units, Ti₁₄Y₂O₃₁", "note": "As the cell repeats, its added Y atoms form endless rows of sites under 4.7 Å apart. Its own record lists a doubt.", "r²SCAN+rVV10": 2.51, "PBEsol": 2.15, "LDA": 2.11, "HSE06": 3.72, "dielectric-dependent hybrid": 3.55}, {"member": "n = 1 in 12 formula units, Ti₁₀Y₂O₂₃", "note": "As the cell repeats, its added Y atoms form endless sheets of sites under 4.7 Å apart. The rutile cell ends in another form in PBEsol than in the LDA, so their values are for different structures, in which some distances differ by about 0.7 Å or more, even at one volume. Its own record lists a doubt.", "r²SCAN+rVV10": 2.43, "PBEsol": 2.04, "LDA": 2.02, "HSE06": 3.68, "dielectric-dependent hybrid": 3.61}, {"member": "n = 1 in 8 formula units, Ti₆Y₂O₁₅", "note": "As the cell repeats, its added Y atoms form endless sheets of sites under 4.7 Å apart.", "r²SCAN+rVV10": 2.96, "PBEsol": 2.57, "LDA": 2.54, "HSE06": 4.18, "dielectric-dependent hybrid": 4.26}, {"member": "n = 2 in 8 formula units, Ti₄Y₄O₁₄", "note": "As the cell repeats, its added Y atoms form an endless network of sites under 4.7 Å apart. Its own record lists a doubt.", "PBEsol": 3.15}], "agreement": {"margin": 0.02, "all methods": {"on_each_member's_sign": {"agree": 5, "disagree": 0}, "on_each_pair's_order": {"agree": 7, "disagree": 2, "too_close_to_tell": 1}}, "r²SCAN+rVV10 against PBEsol": {"on_each_member's_sign": {"agree": 5, "disagree": 0}, "on_each_pair's_order": {"agree": 9, "disagree": 0, "too_close_to_tell": 1}, "mean_difference": 0.364, "mean_absolute_difference_as_percent_of_the_mean_size": 16.9, "mean_absolute_difference_in_changes_between_members_as_percent_of_their_mean_size": 9.8}, "LDA against PBEsol": {"on_each_member's_sign": {"agree": 5, "disagree": 0}, "on_each_pair's_order": {"agree": 9, "disagree": 0, "too_close_to_tell": 1}, "mean_difference": -0.036, "mean_absolute_difference_as_percent_of_the_mean_size": 1.7, "mean_absolute_difference_in_changes_between_members_as_percent_of_their_mean_size": 5.9}, "HSE06 against PBEsol": {"on_each_member's_sign": {"agree": 5, "disagree": 0}, "on_each_pair's_order": {"agree": 9, "disagree": 0, "too_close_to_tell": 1}, "mean_difference": 1.58, "mean_absolute_difference_as_percent_of_the_mean_size": 73.1, "mean_absolute_difference_in_changes_between_members_as_percent_of_their_mean_size": 18.3}, "dielectric-dependent hybrid against PBEsol": {"on_each_member's_sign": {"agree": 5, "disagree": 0}, "on_each_pair's_order": {"agree": 7, "disagree": 2, "too_close_to_tell": 1}, "mean_difference": 1.42, "mean_absolute_difference_as_percent_of_the_mean_size": 65.8, "mean_absolute_difference_in_changes_between_members_as_percent_of_their_mean_size": 89.5}}}]}